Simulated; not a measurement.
{"formula": "LiI", "space_group": "Fm-3m", "property": "lattice thermal conductivity", "of": {"temperature_K": 600}, "method": {"name": "the phonons' Boltzmann equation with three-phonon, four-phonon and isotope scattering, and wave-like tunnelling between branches, on forces from r²SCAN+rVV10", "program": "The DFT code, phono3py 4.13 and FourPhonon 1.3, with our own scripts for the force constants", "known_error": "In our tests near 300 K, some in PBEsol, crystals that were too anharmonic for this method or had imaginary modes came out at 0.3 to 4 times the measured value."}, "notes": ["Wavevectors q are in the reciprocal axes of the conventional cell.", "The values leave out spin–orbit coupling.", "The remaining notes are on the crystal's structure and ground state.", "The gap of a halide in r²SCAN+rVV10 is typically 25 to 35% too narrow, by our tests.", "With spin–orbit coupling a gap in r²SCAN+rVV10 is usually too narrow, so it needn't be nearer the real one than the gap without."], "caution": "Some of these results are doubtful; see the notes after them.", "structure": {"cell": {"a": 5.965}, "sites": [["Li", "4a", 0, 0, 0], ["I", "4b", 0.5, 0.5, 0.5]], "relaxed_in": "r²SCAN+rVV10", "starting_structure": "a measured one from the Crystallography Open Database"}, "values": {"conductivity_W_per_m_K": null}, "ground_state": {"method": "r²SCAN+rVV10", "program": "dft", "energy_above_hull_meV_per_atom": 0, "magnetic_order": "none"}, "notes_on_the_results": {"notes": ["The conductivity isn't settled, since in displacements as large as thermal motion's at 600 K the cubic forces are 38.1% of the harmonic ones, and we trust force constants of the lattice at rest only up to 30%. The fitted force constants give no imaginary phonon.", "Its phonons' widths are on average 52.1% of their frequencies, counting none as over 100%, where we trust this perturbation theory only up to 8%. Without four-phonon scattering, whose calculated rates are unsure once they are so high, the mean width would be 18.2%. The solution itself came to 0.58 W/(m K), as a mean over directions. That and the figures below may be far off, and count as no values. In our tests, crystals that were too anharmonic mostly came out at 0.4 to 0.9 times their measured conductivities, but CuI at 4 times. The force constants were fitted to the forces in 72 randomly displaced supercells, with Born charges found by perturbation theory with r²SCAN.", "The heat capacity is 1.55 MJ/(m³ K). In displacements as large as classical thermal motion's, the cubic forces are 38% of the harmonic ones. The strongest bonds set that figure, which says little of a loosely held atom. Over all the modes, most of which carry little heat, the phonons' widths are on average 52.1% of their frequencies, and would be 18.2% without four-phonon scattering. Four-phonon collisions make 47% of the scattering of those that carry the heat.", "Half of the heat is carried by phonons below 42 cm⁻¹, and nine tenths below 80, in a spectrum that reaches 311 and whose widest gap runs from 93 to 143. Half is carried by free paths of over 3.6 nm, in modes that hold 2.4% of the heat capacity. Half is carried by phonons that are faster than 1.7 km/s, and half by those that live longer than 2.6 ps. These medians follow whichever modes still carry the heat, so more scattering can raise them.", "By frequency, in steps of 25 cm⁻¹ from zero, the shares of the heat are 30, 30, 28, 4, 0, 0, 0, 1, 0 and 2%, with 5% above 250. By branch, counted from the lowest at each wavevector, they are 20, 49, 23, 0, 0 and 8%.", "These are the 8 modes with the largest shares of the heat on this mesh of 9,261 wavevectors, each with its number of equivalent wavevectors, its frequency, speed and lifetime, and their joint share: branch 3 at q = (1/21, 1/21, 1/21), ×8, 15 cm⁻¹, 3.2 km/s, 18 ps, 4.8%; branch 1 at q = (2/21, 0, 0), ×6, 10 cm⁻¹, 1.9 km/s, 47 ps, 3.2%; branch 2 at q = (2/21, 0, 0), ×6, 10 cm⁻¹, 1.9 km/s, 47 ps, 3.2%; branch 2 at q = (2/21, 2/21, 0), ×12, 15 cm⁻¹, 1.9 km/s, 26 ps, 3.0%; branch 2 at q = (1/7, 1/21, 1/21), ×24, 17 cm⁻¹, 1.8 km/s, 13 ps, 2.4%; branch 1 at q = (1/7, 1/21, 1/21), ×24, 16 cm⁻¹, 1.8 km/s, 8.3 ps, 1.6%; branch 2 at q = (4/21, 2/21, 0), ×24, 23 cm⁻¹, 1.8 km/s, 8.8 ps, 1.5%; branch 3 at q = (2/21, 2/21, 0), ×12, 24 cm⁻¹, 3.0 km/s, 4.9 ps, 1.4%. The modes nearest Γ also stand for the longer waves that the mesh misses, so their shares, and those of the lowest frequencies, depend on the mesh. The four-phonon rates are sampled at random, so the lifetime and share of a mode that is scattered mostly that way can be far off.", "It would be 120% higher without four-phonon scattering, the same with one isotope of each element, and 1% lower by relaxation times, which treat every collision as resisting the flow. The rise without four-phonon scattering is more than those collisions' share suggests, partly since it rests on modes with little other scattering, which are sampled coarsely. Tunnelling between modes gives 22% of it, or 0.13 W/(m K), which is left out of the shares of the heat above. Our own correction for the longest sound waves, which phono3py's mesh samples poorly, gives 6% of the conductivity. In grains of 100 nm, whose walls scatter every phonon, it is 0.53 W/(m K), or 91% as much. That includes 0.13 W/(m K) of tunnelling, which was calculated again with the walls' scattering added to the modes' widths. Of the heat in those grains, tunnelling aside, half is carried below 47 cm⁻¹ and nine tenths below 83, and the lowest three branches carry 91%. Tunnelling isn't calculated again for the mean values without four-phonon scattering and with one isotope of each element, but is held at 0.13 W/(m K).", "By the fitted force constants, the lowest optical mode at Γ is 144 cm⁻¹, with 95% of its kinetic energy on Li; and the lowest mode of the waves that double the cell, at L, is 50 cm⁻¹, moving the atoms mostly across the wavevector, with 100% of its kinetic energy on I. A mode can be low because its atoms are heavy, so these shares needn't show which atom is held most loosely.", "At 600 K its phonons are strongly damped. Heat then also shifts their frequencies, which is left out, and can change the value by a third or more.", "A separate calculation of its harmonic spectrum, by frozen waves, found no imaginary mode at its own wavevectors."]}, "run_times": {"this_property": ["Drawing of randomly displaced supercells: 1 s on 4 vCPUs (AMD EPYC).", "r²SCAN+rVV10 single point, 66 runs: from 6 s (18 atoms, 4 k-points) to 20 s (32 atoms, 6 k-points) on 4 vCPUs (Intel Xeon), summing to 14 min.", "r²SCAN+rVV10 single point, 10 runs: from 6 s to 15 s (both of those: 30 atoms, 2×2×2 k-mesh) on 16 vCPUs, summing to 83 s.", "r²SCAN DFPT permittivity and Born charges with their ground state (2 atoms, 6×6×6 k-mesh, further k-points of its own for the field's response): 6 s on 4 vCPUs (Intel Xeon).", "phono3py and FourPhonon, phonon Boltzmann transport with three-phonon scattering and randomly sampled four-phonon processes, after a fit of force constants to given forces (2 atoms, 9,261 three-phonon q-points): 94 s on 16 vCPUs (Intel Xeon).", "Together these used 1.7 vCPU-hours."]}}